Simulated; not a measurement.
{"material": "amorphous C₉₅H₅ at 2.440 g/cm³", "family": "covalent amorphous films", "design": {"base": "C", "second": "H", "second_percent": 5, "third": null, "third_percent": 0, "fourth": null, "fourth_percent": 0, "packing": 72}, "nominal_atomic_percent": {"C": 95.0, "H": 5.0}, "method": "One cell of this glass, which learned potentials quenched from the melt and DFT then relaxed. One cell's values scatter about the glass's. Springs hindered gas molecules from forming while it was hot, and where there is Si they also hinder any O from bonding to C or H. The density is an input. So fast a quench leaves far more dangling bonds than a real film has, and the composition may really crystallise or unmix. VASP then calculated the cells in r²SCAN+rVV10 at one k-point, without spin. A cell counts as relaxed if no force is over 0.15 eV/Å. A learned potential proposes how the ions follow a strain or a field, and directions in which it slides are pinned. That can leave one cell's modulus a fifth too high. The moduli are Voigt's averages, an upper bound. Neighbours are counted within 0.4 Å of the sum of their covalent radii but not across four-membered rings, and their means are over the atoms other than hydrogen. The mean bond length averages each kind of bond's median, and leaves out bonds to hydrogen. The formation energy is from the elements' crystals and molecules, whose runs had their own cutoff and k-meshes, with no correction. The electrons' responses are plain r²SCAN's. The spectrum is of independent electrons on a finer mesh, with the empty bands raised by HSE06's shift. The index is at 633 nm, from ε∞ in a finite field, with that spectrum's dispersion. A defect's absorption can pull a cell's index below √ε∞.", "check_against_measurements": {"summary": "Against measurements on deposited films, at their measured densities, this method's mean error, and its root-mean-square error in a change, were: Young's modulus 15% high and 31% (9 cases, and 4 with no value); index 31% high and 76% (10 cases, and 7 with no value); dielectric constant κ 4% low and 23% (13 cases, and 1 with no value). Over amorphous materials of all sorts, they were 1% high and 2% for 50 bond lengths, and 1% high and 13% for 53 coordination numbers. The index did no better than predicting no change. No formation energy or thermal conductivity was compared.", "properties": {"Young's modulus": {"bar": "missed, with an error in a change of 31%, against a bar of 22% and 143% for predicting no change", "least_change_taken_as_resolved": "37%"}, "dielectric constant κ": {"bar": "missed, with an error in a change of 23%, against a bar of 15% and 40% for predicting no change", "least_change_taken_as_resolved": "27%"}, "mean bond length": {"bar": "missed, with an error in a change of 2.7% among films, against a bar of 2% and 22% for predicting no change", "least_change_taken_as_resolved": "4%"}, "mean coordination number": {"bar": "missed, with an error in a change of 13% (15% among films), against a bar of 10% and 69% for predicting no change", "least_change_taken_as_resolved": "17%"}}, "failed": {"refractive index": "an error in a change of 76%, against a bar of 3.5% and 18% for predicting no change"}}, "atoms_in_the_cell": {"C": 100, "H": 6}, "density_g_per_cm3": 2.44, "youngs_modulus_gpa": 325.297, "mean_coordination": 3.18, "mean_bond_length_angstrom": 1.448, "formation_energy_ev_per_atom": 0.59, "pressure_gpa": 5.81, "bulk_modulus_gpa": 224.328, "shear_modulus_gpa": 129.259, "hse06_gap_between_levels_at_gamma_ev": 0.253, "failures": ["It gave no response to a field. Its gap in r²SCAN is under 0.25 eV, which is too narrow for a finite field."], "structure_from_the_learned_potential": {"cubic_cell_side_angstrom": 9.366, "positions_angstrom": {"C": [[4.535, 5.367, 5.433], [3.946, 8.229, 5.295], [3.004, 6.196, 0.954], [4.677, 4.13, 6.081], [6.542, 4.174, 2.462], [1.705, 7.434, 5.8], [5.807, 1.084, 6.327], [0.269, 0.867, 3.701], [5.231, 1.988, 5.345], [5.263, 7.585, 4.994], [1.778, 3.789, 8.059], [8.866, 5.232, 2.105], [2.887, 0.304, 7.596], [3.208, 6.527, 7.673], [8.823, 1.284, 0.895], [1.011, 7.428, 8.226], [8.86, 4.974, 7.754], [9.221, 8.077, 7.743], [1.906, 4.699, 2.908], [9.077, 5.832, 6.613], [2.47, 1.47, 3.057], [0.963, 5.288, 2.011], [2.945, 2.571, 6.391], [5.56, 6.284, 5.501], [8.275, 8.09, 8.806], [4.1, 3.355, 3.098], [5.244, 0.044, 7.037], [0.232, 2.363, 3.596], [1.556, 6.135, 1.02], [8.777, 7.185, 0.483], [2.447, 1.582, 7.222], [0.817, 1.437, 1.194], [5.987, 8.642, 7.975], [6.94, 7.549, 3.215], [3.228, 5.835, 5.21], [0.805, 3.082, 5.929], [5.256, 7.538, 8.43], [7.841, 0.775, 1.886], [8.337, 1.842, 8.923], [3.667, 4.901, 1.248], [2.014, 1.49, 0.188], [3.822, 9.234, 4.221], [3.495, 2.168, 2.414], [7.975, 4.213, 2.741], [2.585, 0.492, 4.007], [7.545, 4.813, 8.183], [0.902, 3.214, 4.546], [6.421, 0.977, 1.603], [3.587, 1.857, 0.963], [6.001, 6.233, 1.18], [8.333, 3.106, 3.58], [4.798, 2.726, 0.602], [6.133, 4.733, 1.034], [9.16, 2.534, 6.605], [4.081, 7.527, 7.654], [5.629, 3.467, 3.271], [7.213, 9.03, 8.448], [7.482, 2.64, 4.646], [2.539, 0.132, 8.95], [8.238, 6.405, 1.541], [1.565, 4.341, 4.247], [9.077, 8.492, 6.304], [4.124, 2.786, 5.76], [3.353, 8.782, 0.589], [5.19, 0.373, 2.106], [6.552, 5.017, 7.236], [7.133, 4.115, 0.015], [1.28, 0.164, 4.549], [2.038, 4.997, 5.537], [3.21, 4.391, 2.446], [3.916, 8.773, 6.854], [3.747, 7.332, 0.742], [7.937, 2.202, 5.969], [1.996, 3.747, 6.526], [6.097, 2.696, 4.418], [7.226, 2.765, 0.112], [1.616, 2.251, 8.295], [6.728, 5.94, 6.186], [2.945, 7.158, 5.147], [7.988, 6.492, 6.0], [5.509, 4.092, 7.146], [7.091, 1.441, 6.781], [6.122, 2.086, 0.724], [7.592, 0.921, 8.01], [4.786, 4.12, 0.723], [5.14, 7.022, 0.378], [5.782, 8.107, 3.87], [4.064, 0.436, 1.169], [1.091, 1.593, 2.598], [1.104, 6.076, 6.181], [0.372, 4.041, 8.348], [8.632, 9.329, 3.0], [8.213, 8.02, 3.854], [1.87, 6.834, 7.252], [8.259, 7.836, 5.4], [4.934, 9.123, 3.358], [0.764, 6.903, 0.152], [0.039, 2.562, 8.125], [0.968, 8.675, 5.568], [6.945, 6.8, 2.104]], "H": [[9.304, 8.796, 2.317], [3.503, 5.59, 8.1], [8.994, 7.306, 3.56], [3.727, 3.23, 4.12], [2.577, 4.261, 8.62], [5.528, 3.217, 7.766]]}}, "structure_relaxed_by_dft": {"cubic_cell_side_angstrom": 9.366, "positions_angstrom": {"C": [[4.525, 5.339, 5.463], [3.938, 8.213, 5.298], [3.06, 6.289, 0.995], [4.656, 4.096, 6.111], [6.552, 4.242, 2.494], [1.691, 7.422, 5.756], [5.764, 1.058, 6.313], [0.283, 0.877, 3.667], [5.203, 1.964, 5.328], [5.268, 7.569, 5.034], [1.768, 3.72, 8.057], [8.879, 5.255, 2.109], [2.853, 0.289, 7.569], [3.166, 6.481, 7.656], [8.793, 1.237, 0.878], [1.024, 7.458, 8.205], [8.865, 4.992, 7.71], [9.264, 8.154, 7.754], [1.911, 4.761, 2.903], [9.059, 5.829, 6.563], [2.464, 1.48, 3.028], [0.969, 5.321, 1.999], [2.888, 2.531, 6.333], [5.548, 6.27, 5.543], [8.293, 8.116, 8.804], [4.07, 3.477, 3.15], [5.197, 0.014, 7.052], [0.214, 2.382, 3.561], [1.59, 6.188, 1.022], [8.768, 7.19, 0.47], [2.366, 1.502, 7.156], [0.768, 1.381, 1.165], [5.964, 8.584, 7.954], [6.972, 7.55, 3.276], [3.233, 5.807, 5.192], [0.761, 3.078, 5.894], [5.223, 7.474, 8.398], [7.854, 0.742, 1.901], [8.323, 1.804, 8.89], [3.759, 5.004, 1.284], [1.752, 1.309, 0.05], [3.851, 9.228, 4.199], [3.468, 2.293, 2.447], [7.985, 4.252, 2.776], [2.602, 0.477, 3.945], [7.566, 4.804, 8.157], [0.876, 3.224, 4.512], [6.464, 0.929, 1.613], [3.903, 1.933, 1.197], [6.042, 6.285, 1.175], [8.311, 3.107, 3.556], [4.954, 2.785, 0.754], [6.227, 4.775, 0.996], [9.117, 2.505, 6.56], [4.027, 7.49, 7.658], [5.602, 3.535, 3.291], [7.195, 8.992, 8.414], [7.444, 2.61, 4.604], [2.483, 0.174, 9.006], [8.234, 6.419, 1.543], [1.56, 4.342, 4.234], [9.107, 8.508, 6.293], [4.086, 2.77, 5.771], [3.372, 8.866, 0.619], [5.278, 0.245, 2.063], [6.553, 4.967, 7.23], [7.225, 4.124, 0.026], [1.295, 0.161, 4.501], [2.022, 4.983, 5.528], [3.226, 4.501, 2.471], [3.874, 8.742, 6.858], [3.791, 7.456, 0.838], [7.893, 2.181, 5.923], [1.972, 3.715, 6.511], [6.059, 2.695, 4.399], [7.285, 2.764, 0.112], [1.523, 2.158, 8.224], [6.718, 5.924, 6.201], [2.948, 7.138, 5.127], [7.959, 6.528, 6.018], [5.498, 4.049, 7.18], [7.054, 1.411, 6.753], [6.223, 2.108, 0.77], [7.554, 0.895, 7.988], [4.866, 4.198, 0.755], [5.163, 7.059, 0.404], [5.818, 8.096, 3.929], [4.134, 0.473, 1.202], [1.082, 1.61, 2.569], [1.086, 6.069, 6.15], [0.346, 4.015, 8.318], [8.656, 9.312, 3.001], [8.243, 8.022, 3.888], [1.841, 6.813, 7.218], [8.227, 7.867, 5.435], [4.977, 9.074, 3.346], [0.783, 6.923, 0.141], [9.357, 2.529, 8.059], [0.984, 8.68, 5.531], [6.945, 6.813, 2.16]], "H": [[9.321, 8.762, 2.321], [3.452, 5.537, 8.089], [9.034, 7.307, 3.613], [3.683, 3.38, 4.168], [2.581, 4.153, 8.637], [5.516, 3.184, 7.823]]}}, "run_times": ["melt and quenches on learned NEPs in LAMMPS, and an anneal on PET-MAD-S 1.6, 6 runs (101 to 106 atoms): 5,480 to 7,563 s each on 4 vCPUs (AMD EPYC).", "r²SCAN+rVV10 relaxation in VASP, 3 runs (105 to 106 atoms): 464 to 506 s each on 16 vCPUs (AMD EPYC, Intel Xeon).", "a step, with no result, 2 runs: 43 to 50 s each on 16 vCPUs (Intel Xeon).", "r²SCAN+rVV10 elastic constants in VASP, 3 runs (105 to 106 atoms): 537 to 740 s each on 16 vCPUs (AMD EPYC, Intel Xeon).", "HSE06 levels in VASP, 2 runs (105 to 106 atoms): 43 to 98 s each on 16 vCPUs (AMD EPYC, Intel Xeon).", "r²SCAN optical spectrum in VASP, 2 runs (105 to 106 atoms): 290 to 423 s each on 16 vCPUs (AMD EPYC)."]}